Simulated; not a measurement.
{"material": "amorphous SiO₂/largely crystalline HfO₂ with an oxide layer of 75% Ta and 25% P", "family": "dipole layers between amorphous silica and largely crystalline hafnia", "design": {"dopant": "Ta", "codopant": "P", "share": 25}, "added_cations_1e14_per_cm2": {"P": 1.81, "Ta": 5.44}, "method": "Learned potentials made this structure. NEP89 quenched the two films, and PET-MAD relaxed them, and then, with every mass set to 25 u, melted the middle of the stack at 5000 K, held it at 3200 K for 4.5 ps, cooled it to 1400 K in 9 ps and then to 100 K, and relaxed it. r²SCAN at 500 eV (PAW, Γ point, dipole correction) then relaxed it for up to 12 steps, towards 0.12 eV/Å. Atoms tagged 0 stayed where the potentials put them, and those tagged 2 moved as one body. The undoped stacks' and crystalline oxides' values were calculated beforehand in the DFT code, with the same PAW files. A threshold shift is the vacuum step of a blank, which is the same stack with a layer of HfO₂, less this stack's. In trials with P alone, no chain of bonds joined the silica to the hafnia in 3 of 16 cells. The shift of such a cell is that of two separate faces with the oxide between them, and not of a bonded gate stack.", "check_against_measurements": "This method missed its check: for six elements, differences between mean shifts were 0.32 V off, where 0.25 was allowed and predicting no change gives 0.44. That supports a large change's direction, and not its size. The other quantities are unchecked.", "limits": "There is no silicon channel, gate metal or fixed charge, and the layer was put at the interface by hand. The potentials have no explicit long-range electrostatics. PET-MAD's energies favour large dipoles more than r²SCAN's do, so it probably exaggerates differences between layers. The slab's free faces can set its gap. The melt's height is fixed by an assumed volume for each oxide, which the added thickness mostly repeats.", "note": "This is one small glass. Its step scatters from glass to glass by 0.6 to 1.2 V, depending on the layer, so only the mean of many is a prediction. A state's shares are as the DFT code divides it among the atoms, and another division would give other shares.", "zero_of_the_shifts": "The blank only adds HfO₂ to HfO₂, which should shift nothing, yet its vacuum step lies 0.26 ± 0.05 V from that of the stack with no layer, for an unknown cause. So the zero of these shifts is unsure by about that much, and those from the blank were mostly more negative than the measured ones. This layer's mean shift is negative from the blank and positive from the stack with no layer, so the calculation doesn't show which way it moves a threshold.", "threshold_shift_of_all_cells_V": {"mean": -0.209, "standard_error": 0.077, "cells": 125, "mean_from_the_stack_with_no_layer": 0.042}, "r2SCAN": {"vacuum_step_hafnia_less_silica_eV": -1.893, "slab_gap_eV": 3.157, "highest_filled_state_shares": {"Si": 0.05, "O": 0.95, "Hf": 0.0, "Ta": 0.0, "P": 0.0}, "lowest_empty_state_shares": {"Si": 0.0, "O": 0.37, "Hf": 0.15, "Ta": 0.48, "P": 0.0}, "threshold_shift_V": 0.041, "largest_force_left_eV_per_angstrom": 0.784, "dopants": {"P": {"effective_coordination_number": 3.98, "oxygen_bond_angstrom": 1.538, "share_of_its_oxygens_on_Si": 0.5, "share_of_its_oxygens_on_Hf": 0.12}, "Ta": {"effective_coordination_number": 5.03, "oxygen_bond_angstrom": 1.944, "share_of_its_oxygens_on_Si": 0.24, "share_of_its_oxygens_on_Hf": 0.7}}, "Si_O_Si_bridges": 42, "oxygens_on_one_Si": 13, "O_O_bonds": 0}, "structure_from_the_learned_potentials": {"cell_angstrom": [10.5, 10.5, 30.0], "elements": "Si Si Si O O O O O Si O O O O O O O O O Si O Si O O O Si O O O O O Si O Si O O Si Si O Si Si Si O O O Si O O O Si O O Si O Si Si O O O O O O O O Si O O O Si Si O Si Si Hf O O Hf Hf O Hf O O O O O O Hf O Hf O Hf Hf O O Hf Hf O O O O Hf O O Hf O O O O Hf Hf Hf O Hf O O O O O Hf O O O O O Hf O Hf Hf O Hf O O O Hf O Hf O O O O O Hf O O O Ta O O Ta O O O Ta O O P P O O O O O O O Ta O O O Ta O O Ta O", "tags": "1010001100100101101101001010101101011000111101100110110100011001010110001221222122211212222212121222111211211122111121211121212211112222212111211111111111111111111111111111", "positions_angstrom": [[4.019, 6.309, 11.937], [5.356, 6.507, 6.058], [5.583, 1.413, 9.394], [4.18, 5.397, 5.897], [1.628, 4.806, 5.825], [1.114, 8.47, 7.992], [4.673, 2.173, 10.552], [0.564, 4.371, 12.004], [8.049, 5.33, 6.27], [6.78, 2.412, 8.723], [7.955, 0.748, 11.875], [6.089, 2.103, 6.206], [2.906, 4.525, 8.121], [1.021, 9.185, 13.159], [0.042, 10.028, 6.193], [7.571, 2.628, 16.303], [5.333, 5.769, 12.809], [6.75, 5.894, 5.465], [2.93, 5.607, 9.341], [6.187, 9.165, 12.369], [1.043, 8.726, 6.4], [5.564, 8.08, 9.9], [2.514, 9.02, 5.841], [9.442, 9.755, 8.526], [0.75, 1.844, 9.696], [4.476, 9.098, 7.744], [4.108, 7.877, 11.784], [7.927, 3.803, 6.778], [0.359, 9.734, 15.638], [8.487, 1.21, 6.975], [0.395, 4.638, 10.406], [2.116, 1.317, 10.398], [0.017, 8.71, 9.15], [0.798, 5.306, 14.446], [3.513, 2.834, 6.184], [0.576, 10.331, 14.183], [9.246, 1.6, 12.276], [0.571, 7.324, 5.739], [4.574, 1.642, 6.557], [4.758, 7.742, 8.578], [3.522, 1.259, 11.232], [10.149, 1.715, 10.951], [5.938, 10.486, 10.043], [3.85, 10.203, 11.357], [0.358, 5.767, 6.178], [0.901, 3.413, 9.525], [0.584, 9.062, 10.625], [5.62, 6.753, 7.641], [9.351, 6.058, 8.704], [1.479, 5.796, 10.055], [9.367, 4.982, 9.933], [4.083, 9.208, 6.163], [3.98, 5.383, 10.578], [1.135, 5.624, 12.889], [9.804, 0.37, 7.397], [9.586, 7.438, 9.462], [4.896, 7.964, 5.439], [0.142, 5.61, 7.799], [4.504, 1.344, 8.162], [8.712, 2.885, 13.198], [5.159, 6.43, 17.738], [0.369, 1.413, 8.102], [4.37, 0.25, 5.739], [4.604, 7.153, 16.416], [9.456, 5.36, 5.443], [0.3, 6.876, 12.321], [3.315, 7.041, 8.744], [0.098, 8.441, 12.058], [5.117, 9.181, 11.062], [8.207, 6.273, 7.59], [3.06, 4.377, 6.498], [7.349, 2.369, 7.187], [4.534, 3.233, 20.452], [9.864, 5.348, 24.505], [6.367, 8.155, 24.56], [8.263, 3.412, 20.609], [1.118, 9.306, 24.129], [9.866, 0.098, 24.506], [8.115, 4.055, 24.134], [8.189, 4.98, 19.396], [1.116, 7.836, 22.739], [1.114, 5.312, 22.547], [2.865, 5.348, 24.501], [5.847, 3.968, 14.359], [8.015, 9.268, 14.968], [2.866, 1.472, 23.031], [0.711, 9.609, 18.789], [8.118, 9.305, 24.134], [6.363, 2.905, 24.561], [6.365, 1.469, 23.036], [1.115, 4.056, 24.129], [8.113, 2.584, 22.747], [5.677, 8.388, 16.195], [2.867, 6.722, 23.031], [6.477, 1.932, 17.983], [4.624, 0.061, 22.548], [0.643, 4.415, 19.646], [2.867, 8.158, 24.556], [4.621, 5.312, 22.549], [4.616, 4.056, 24.131], [3.217, 8.018, 16.525], [6.023, 3.806, 18.599], [1.121, 8.362, 20.501], [8.116, 7.835, 22.745], [6.604, 6.727, 20.78], [8.172, 1.939, 19.204], [8.115, 5.309, 22.551], [9.628, 6.391, 18.601], [1.23, 8.731, 17.126], [2.509, 1.985, 17.289], [4.618, 7.836, 22.743], [9.864, 1.47, 23.034], [2.434, 6.783, 20.874], [4.499, 9.485, 18.506], [0.978, 1.651, 18.857], [6.438, 3.349, 21.175], [8.115, 0.06, 22.551], [7.749, 8.821, 16.883], [6.365, 5.346, 24.508], [9.746, 9.605, 20.847], [4.522, 5.274, 19.87], [9.83, 5.092, 17.069], [1.114, 0.061, 22.547], [7.941, 8.476, 20.421], [9.869, 8.157, 24.557], [4.496, 10.197, 20.409], [4.619, 9.306, 24.132], [1.114, 2.585, 22.74], [2.469, 5.444, 19.419], [1.178, 7.094, 18.696], [5.329, 1.442, 19.722], [9.709, 7.078, 20.584], [6.367, 6.719, 23.035], [4.616, 2.586, 22.741], [9.865, 6.721, 23.033], [6.366, 0.096, 24.51], [2.867, 0.098, 24.5], [10.012, 2.101, 20.92], [2.864, 2.908, 24.555], [7.605, 7.275, 18.498], [9.789, 0.47, 19.423], [2.755, 9.355, 20.685], [9.866, 2.907, 24.558], [9.715, 7.897, 17.162], [1.409, 2.789, 20.394], [2.542, 10.493, 17.023], [1.713, 0.972, 14.172], [6.259, 5.73, 19.164], [4.055, 0.182, 14.758], [8.365, 9.728, 18.672], [3.242, 2.513, 15.26], [7.285, 2.703, 14.496], [6.287, 9.403, 20.726], [4.572, 1.501, 17.196], [5.806, 5.563, 14.262], [3.212, 1.367, 14.27], [2.995, 3.191, 18.86], [9.029, 8.752, 12.353], [2.718, 5.859, 12.815], [7.097, 6.141, 14.666], [4.61, 6.06, 15.182], [9.793, 0.627, 13.535], [3.523, 1.836, 12.821], [7.692, 9.825, 13.162], [0.876, 2.771, 16.359], [2.717, 4.058, 21.074], [2.248, 5.194, 17.218], [0.854, 4.598, 16.192], [2.98, 1.583, 20.919], [6.756, 1.04, 14.123], [4.55, 10.062, 16.766], [6.531, 0.037, 17.027]]}, "structure_after_r2SCAN": {"cell_angstrom": [10.5, 10.5, 30.0], "elements": "Si Si Si O O O O O Si O O O O O O O O O Si O Si O O O Si O O O O O Si O Si O O Si Si O Si Si Si O O O Si O O O Si O O Si O Si Si O O O O O O O O Si O O O Si Si O Si Si Hf O O Hf Hf O Hf O O O O O O Hf O Hf O Hf Hf O O Hf Hf O O O O Hf O O Hf O O O O Hf Hf Hf O Hf O O O O O Hf O O O O O Hf O Hf Hf O Hf O O O Hf O Hf O O O O O Hf O O O Ta O O Ta O O O Ta O O P P O O O O O O O Ta O O O Ta O O Ta O", "tags": "1010001100100101101101001010101101011000111101100110110100011001010110001221222122211212222212121222111211211122111121211121212211112222212111211111111111111111111111111111", "positions_angstrom": [[3.979, 6.37, 11.848], [5.356, 6.507, 6.058], [5.591, 1.427, 9.372], [4.18, 5.397, 5.897], [1.628, 4.806, 5.825], [1.114, 8.47, 7.992], [4.71, 2.218, 10.515], [0.603, 4.392, 11.954], [8.049, 5.33, 6.27], [6.78, 2.412, 8.723], [7.915, 0.864, 11.661], [6.089, 2.103, 6.206], [2.906, 4.525, 8.121], [0.81, 9.178, 13.228], [0.042, 10.028, 6.193], [7.414, 2.844, 16.068], [5.37, 5.855, 12.628], [6.75, 5.894, 5.465], [2.908, 5.613, 9.316], [6.114, 9.245, 12.337], [1.043, 8.726, 6.4], [5.562, 8.094, 9.896], [2.514, 9.02, 5.841], [9.442, 9.755, 8.526], [0.758, 1.898, 9.642], [4.476, 9.098, 7.744], [4.035, 7.939, 11.717], [7.927, 3.803, 6.778], [0.243, 10.084, 15.608], [8.487, 1.21, 6.975], [0.399, 4.653, 10.361], [2.128, 1.378, 10.317], [0.017, 8.71, 9.15], [0.724, 5.445, 14.341], [3.513, 2.834, 6.184], [0.442, 10.48, 14.083], [9.166, 1.751, 12.131], [0.571, 7.324, 5.739], [4.574, 1.642, 6.557], [4.758, 7.742, 8.578], [3.518, 1.329, 11.152], [10.148, 1.808, 10.864], [5.913, 10.489, 10.009], [3.82, 10.273, 11.316], [0.358, 5.767, 6.178], [0.919, 3.462, 9.449], [0.587, 9.101, 10.615], [5.62, 6.753, 7.641], [9.351, 6.058, 8.704], [1.462, 5.836, 10.026], [9.36, 4.979, 9.925], [4.083, 9.208, 6.163], [3.95, 5.377, 10.548], [1.117, 5.696, 12.79], [9.804, 0.37, 7.397], [9.589, 7.438, 9.461], [4.896, 7.964, 5.439], [0.142, 5.61, 7.799], [4.504, 1.344, 8.162], [8.626, 3.06, 12.972], [5.148, 6.582, 17.49], [0.369, 1.413, 8.102], [4.37, 0.25, 5.739], [4.644, 7.292, 16.148], [9.456, 5.36, 5.443], [0.244, 6.915, 12.214], [3.315, 7.041, 8.744], [-0.002, 8.484, 12.01], [5.071, 9.233, 11.012], [8.207, 6.273, 7.59], [3.06, 4.377, 6.498], [7.349, 2.369, 7.187], [4.435, 3.439, 20.199], [9.776, 5.668, 24.254], [6.279, 8.475, 24.309], [8.134, 3.554, 20.314], [1.03, 9.626, 23.878], [9.778, 0.418, 24.255], [8.027, 4.375, 23.883], [8.139, 5.2, 19.228], [1.028, 8.156, 22.488], [1.026, 5.631, 22.296], [2.777, 5.668, 24.25], [5.308, 3.765, 14.028], [8.031, 9.412, 14.779], [2.778, 1.792, 22.78], [0.602, 9.812, 18.549], [8.03, 9.625, 23.883], [6.275, 3.225, 24.31], [6.277, 1.789, 22.785], [1.027, 4.376, 23.878], [8.025, 2.904, 22.496], [5.729, 8.508, 15.936], [2.779, 7.042, 22.78], [6.387, 2.119, 17.7], [4.536, 0.381, 22.297], [0.573, 4.699, 19.371], [2.779, 8.478, 24.305], [4.533, 5.632, 22.298], [4.528, 4.376, 23.88], [3.272, 8.175, 16.231], [6.018, 3.987, 18.421], [1.065, 8.638, 20.274], [8.028, 8.155, 22.494], [6.515, 6.976, 20.533], [8.07, 2.077, 18.939], [8.027, 5.628, 22.3], [9.599, 6.567, 18.411], [1.181, 8.91, 16.932], [2.448, 2.093, 17.121], [4.53, 8.156, 22.492], [9.776, 1.79, 22.782], [2.405, 7.081, 20.635], [4.543, 9.578, 18.3], [0.919, 1.848, 18.677], [6.336, 3.442, 20.952], [8.027, 0.379, 22.3], [7.757, 9.008, 16.684], [6.277, 5.666, 24.257], [9.683, 9.871, 20.646], [4.476, 5.481, 19.625], [9.712, 5.255, 16.896], [1.026, 0.381, 22.296], [7.898, 8.693, 20.182], [9.781, 8.477, 24.306], [4.482, 10.381, 20.178], [4.532, 9.626, 23.88], [1.026, 2.905, 22.489], [2.442, 5.718, 19.195], [1.136, 7.34, 18.493], [5.186, 1.628, 19.472], [9.652, 7.336, 20.37], [6.279, 7.039, 22.784], [4.528, 2.906, 22.49], [9.777, 7.04, 22.782], [6.278, 0.416, 24.259], [2.779, 0.418, 24.248], [9.912, 2.376, 20.664], [2.776, 3.228, 24.304], [7.578, 7.456, 18.263], [9.716, 0.685, 19.2], [2.668, 9.672, 20.4], [9.778, 3.227, 24.307], [9.692, 8.053, 16.938], [1.314, 3.07, 20.148], [2.531, 10.587, 16.893], [1.657, 1.016, 13.886], [6.225, 5.942, 18.946], [3.987, 0.286, 14.594], [8.326, 9.908, 18.46], [3.07, 2.575, 15.111], [7.152, 2.994, 14.25], [6.259, 9.624, 20.553], [4.508, 1.622, 16.976], [5.694, 5.287, 14.001], [3.125, 1.452, 14.1], [2.921, 3.413, 18.601], [8.926, 8.831, 12.191], [2.709, 5.926, 12.777], [7.188, 5.22, 14.293], [4.796, 6.115, 14.993], [9.688, 0.765, 13.391], [3.49, 1.972, 12.697], [7.639, 9.994, 12.996], [0.813, 2.929, 16.256], [2.631, 4.35, 20.805], [2.16, 5.46, 17.019], [0.764, 4.751, 16.071], [2.864, 1.897, 20.689], [6.782, 1.261, 13.91], [4.54, 10.161, 16.556], [6.495, 0.199, 16.798]]}, "run_times": ["melt and quench of 2 cells with the learned potential PET-MAD, 64 runs (172 atoms): 3,131 to 8,071 s each on 4 vCPUs (AMD EPYC).", "r²SCAN relaxation, 128 runs (172 atoms): 114 to 1,486 s each on 16 vCPUs (AMD EPYC, Intel Xeon).", "HSE06 single point, 4 runs (172 atoms): 612 to 1,026 s each on 16 vCPUs (AMD EPYC, Intel Xeon)."]}